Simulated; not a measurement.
{"series": "Capture at the (+1/0) level of Zn on a cation's site, in several hosts", "what_changes": "the host", "about": "These values are gathered from the members' own records, and the series may have further members that aren't given here. A pair of members is compared in the methods that have both. The methods disagree on it if two put it in opposite orders, each by more than any stated margin, and it's otherwise too close to tell if one is within that margin. Signs are counted likewise. A percentage is null where the mean size is within the margin. Agreement between methods doesn't show that they're right.", "quantities": [{"quantity": "the level above the valence band, in eV", "methods_and_checks": ["DFT, in supercells of 120 to 224 sites, with the screened hybrid HSE06, r²SCAN with 1/ε∞ of exact exchange (DD-r²SCAN), the middle-range hybrid HISS and plain r²SCAN. Each has its own band edges and its own curves, along the line between the two charges' minima. A small v is a vacancy. HSE06's levels passed their lab check, missing 55 measured ones, mostly in Si, Ge and GaN, by 0.13 eV on average (10% of the gap), while HISS's and r²SCAN's failed it. HSE06's differences within a host missed by 0.14 eV, nearly their own mean size, its only three in oxides were about 0.4 eV too shallow, and no gate oxide or silicon nitride was checked."], "members": [{"member": "Zn_Cu in cuprite Cu₂O", "note": "Its own record has further notes.", "HSE06": 1.34, "HISS": 1.91}, {"member": "Zn_In in bixbyite In₂O₃", "note": "It lies on site 2 of In's 2 kinds (6 O at a mean 2.19 Å in the crystal). Its own record has further notes. It's outside the gap in r²SCAN. The search for starts, in HSE06 or r²SCAN, met a state well under its own lowest Zn_In(+1), at this charge or another, in which the host had rearranged further or another defect had formed. That state wasn't taken as a start. The search for starts, in HSE06 or r²SCAN, met a state well under its own lowest Zn_In(0), at this charge or another, in which the host had rearranged further or another defect had formed. That state wasn't taken as a start.", "HSE06": 0.53, "DD-r²SCAN": 1.06}, {"member": "Zn_Sn in rutile SnO₂", "note": "Its own record has further notes. It's outside the gap in r²SCAN. The search for starts, in HSE06 or r²SCAN, met a state well under its own lowest Zn_Sn(+1), at this charge or another, in which the host had rearranged further or another defect had formed. That state wasn't taken as a start.", "HSE06": 0.5, "DD-r²SCAN": 1.18}, {"member": "Zn_Ga in crystalline InGaZnO₄, with Ga and Zn ordered in rows", "note": "Its own record has further notes. It's outside the gap in r²SCAN."}, {"member": "Zn_In in crystalline InGaZnO₄, with Ga and Zn ordered in rows", "note": "It lies on site 1 of In's 2 kinds (6 O at a mean 2.19 Å in the crystal).", "HSE06": 0.14}, {"member": "Zn_Ti in anatase TiO₂", "note": "Its own record has further notes. The search for starts, in HSE06 or r²SCAN, met a state well under its own lowest Zn_Ti(+1), at this charge or another, in which the host had rearranged further or another defect had formed. That state wasn't taken as a start. The search for starts, in HSE06 or r²SCAN, met a state well under its own lowest Zn_Ti(0), at this charge or another, in which the host had rearranged further or another defect had formed. That state wasn't taken as a start.", "HSE06": 0.91, "HISS": 1.5, "r²SCAN": 0.18}, {"member": "Zn_Ge in rutile GeO₂", "HSE06": 0.08, "HISS": 0.33}, {"member": "Zn_Ga in β-Ga₂O₃", "note": "It lies on site 1 of Ga's 2 kinds (4 O at a mean 1.84 Å in the crystal). Its own record has further notes. It's outside the gap in r²SCAN.", "HSE06": 0.7, "DD-r²SCAN": 1.43, "HISS": 1.23, "r²SCAN": -0.01}, {"member": "Zn_La in hexagonal La₂O₃", "note": "Its own record has further notes. The search for starts, in HSE06 or r²SCAN, met a state well under its own lowest Zn_La(+1), at this charge or another, in which the host had rearranged further or another defect had formed. That state wasn't taken as a start. The search for starts, in HSE06 or r²SCAN, met a state well under its own lowest Zn_La(0), at this charge or another, in which the host had rearranged further or another defect had formed. That state wasn't taken as a start.", "HSE06": 0.64, "DD-r²SCAN": 1.18, "HISS": 1.2}, {"member": "Zn_Al in rhombohedral LaAlO₃", "HSE06": 0.37, "DD-r²SCAN": 0.74, "HISS": 0.58}, {"member": "Zn_Al in wurtzite AlN", "note": "It's outside the gap in r²SCAN.", "DD-r²SCAN": 0.56, "HISS": 0.42, "r²SCAN": -0.14}, {"member": "Zn_Y in bixbyite Y₂O₃", "note": "It lies on site 2 of Y's 2 kinds (6 O at a mean 2.28 Å in the crystal). Its own record has further notes. The search for starts, in HSE06 or r²SCAN, met a state well under its own lowest Zn_Y(+1), at this charge or another, in which the host had rearranged further or another defect had formed. That state wasn't taken as a start.", "HSE06": 0.82, "DD-r²SCAN": 1.58, "HISS": 1.39, "r²SCAN": 0.2}, {"member": "Zn_Si in β-Si₃N₄", "note": "Its own record has further notes. It's outside the gap in r²SCAN.", "HSE06": 0.04, "HISS": 0.32, "r²SCAN": -0.79}, {"member": "Zn_B in cubic BN", "note": "It's outside the gap in r²SCAN."}, {"member": "Zn_Mg in rock-salt MgO", "note": "It's outside the gap in r²SCAN.", "HSE06": 0.08, "DD-r²SCAN": 0.8, "HISS": 0.31, "r²SCAN": -0.14}, {"member": "Zn_Si in orthorhombic Si₂N₂O", "note": "Its own record has further notes.", "DD-r²SCAN": 1.44}, {"member": "Zn_Hf in hafnon, HfSiO₄", "note": "Its own record has further notes. It's outside the gap in r²SCAN. The search for starts, in HSE06 or r²SCAN, met a state well under its own lowest Zn_Hf(+1), at this charge or another, in which the host had rearranged further or another defect had formed. That state wasn't taken as a start.", "DD-r²SCAN": 1.3, "HISS": 1.07}, {"member": "Zn_Al in α-Al₂O₃", "note": "Its own record has further notes.", "HSE06": 0.57, "r²SCAN": 0.24}]}, {"quantity": "the mean of the two charges' relaxation energies, in eV"}, {"quantity": "the classical barrier to capturing an electron, in eV, where the level is in the gap and the curves give one under 2.5", "methods_and_checks": ["DFT, in supercells of 120 to 224 sites, with the screened hybrid HSE06, r²SCAN with 1/ε∞ of exact exchange (DD-r²SCAN), the middle-range hybrid HISS and plain r²SCAN. Each has its own band edges and its own curves, along the line between the two charges' minima. A small v is a vacancy. These missed their lab check: half of 16 in HSE06 were 0.12 to 2.3 eV where the measured activation energy is under 0.09, so a high one doesn't show that the real capture is slow."], "members": [{"member": "Zn_Cu in cuprite Cu₂O", "note": "Its own record has further notes. HSE06's is not found, as the level stops moving."}, {"member": "Zn_In in bixbyite In₂O₃", "note": "It lies on site 2 of In's 2 kinds (6 O at a mean 2.19 Å in the crystal). Its own record has further notes. HSE06's, DD-r²SCAN's and HISS's rest on an extended curve."}, {"member": "Zn_Sn in rutile SnO₂", "note": "Its own record has further notes. HSE06's, DD-r²SCAN's and HISS's rest on an extended curve."}, {"member": "Zn_Ga in crystalline InGaZnO₄, with Ga and Zn ordered in rows", "note": "Its own record has further notes. HSE06's, DD-r²SCAN's and HISS's rest on an extended curve."}, {"member": "Zn_In in crystalline InGaZnO₄, with Ga and Zn ordered in rows", "note": "It lies on site 1 of In's 2 kinds (6 O at a mean 2.19 Å in the crystal)."}, {"member": "Zn_Ti in anatase TiO₂", "note": "Its own record has further notes."}, {"member": "Zn_Ge in rutile GeO₂", "note": "HSE06's is over 2.5."}, {"member": "Zn_Ga in β-Ga₂O₃", "note": "It lies on site 1 of Ga's 2 kinds (4 O at a mean 1.84 Å in the crystal). Its own record has further notes. HSE06's, DD-r²SCAN's and HISS's rest on an extended curve."}, {"member": "Zn_La in hexagonal La₂O₃", "note": "Its own record has further notes. HSE06's and HISS's rest on an extended curve."}, {"member": "Zn_Al in rhombohedral LaAlO₃", "note": "HSE06's is over 2.5."}, {"member": "Zn_Al in wurtzite AlN", "note": "HSE06's is over 2.5."}, {"member": "Zn_Y in bixbyite Y₂O₃", "note": "It lies on site 2 of Y's 2 kinds (6 O at a mean 2.28 Å in the crystal). Its own record has further notes. HSE06's is over 2.5."}, {"member": "Zn_Si in β-Si₃N₄", "note": "Its own record has further notes. In HISS the carrier moves to other atoms on the way to the conduction band, and the curves follow it."}, {"member": "Zn_B in cubic BN", "note": "HSE06's is over 2.5."}, {"member": "Zn_Mg in rock-salt MgO", "note": "HSE06's is over 2.5."}, {"member": "Zn_Si in orthorhombic Si₂N₂O", "note": "Its own record has further notes. HSE06's is over 2.5. In HSE06 the carrier moves to other atoms on the way to the conduction band, and the curves follow it."}, {"member": "Zn_Hf in hafnon, HfSiO₄", "note": "Its own record has further notes. HSE06's is over 2.5."}, {"member": "Zn_Al in α-Al₂O₃", "note": "Its own record has further notes. HSE06's is over 2.5."}]}, {"quantity": "the classical barrier to capturing a hole, in eV, where the level is in the gap and the curves give one under 2.5", "methods_and_checks": ["DFT, in supercells of 120 to 224 sites, with the screened hybrid HSE06, r²SCAN with 1/ε∞ of exact exchange (DD-r²SCAN), the middle-range hybrid HISS and plain r²SCAN. Each has its own band edges and its own curves, along the line between the two charges' minima. A small v is a vacancy. These missed their lab check: half of 16 in HSE06 were 0.12 to 2.3 eV where the measured activation energy is under 0.09, so a high one doesn't show that the real capture is slow."], "members": [{"member": "Zn_Cu in cuprite Cu₂O", "note": "Its own record has further notes."}, {"member": "Zn_In in bixbyite In₂O₃", "note": "It lies on site 2 of In's 2 kinds (6 O at a mean 2.19 Å in the crystal). Its own record has further notes. HISS's rests on an extended curve. In DD-r²SCAN the carrier moves to other atoms on the way to the valence band, and the curves follow it.", "HSE06": 0.01, "HISS": 0.01}, {"member": "Zn_Sn in rutile SnO₂", "note": "Its own record has further notes. HSE06's and DD-r²SCAN's rest on an extended curve.", "DD-r²SCAN": 0.0, "HISS": 0.0}, {"member": "Zn_Ga in crystalline InGaZnO₄, with Ga and Zn ordered in rows", "note": "Its own record has further notes. HSE06's, DD-r²SCAN's and HISS's rest on an extended curve."}, {"member": "Zn_In in crystalline InGaZnO₄, with Ga and Zn ordered in rows", "note": "It lies on site 1 of In's 2 kinds (6 O at a mean 2.19 Å in the crystal).", "HSE06": 0.08}, {"member": "Zn_Ti in anatase TiO₂", "note": "Its own record has further notes. HSE06's, DD-r²SCAN's and r²SCAN's rest on an extended curve.", "HSE06": 0.04, "DD-r²SCAN": 0.01, "HISS": 0.0}, {"member": "Zn_Ge in rutile GeO₂", "DD-r²SCAN": 0.01, "HISS": 0.06}, {"member": "Zn_Ga in β-Ga₂O₃", "note": "It lies on site 1 of Ga's 2 kinds (4 O at a mean 1.84 Å in the crystal). Its own record has further notes. HSE06's and DD-r²SCAN's rest on an extended curve.", "HISS": 0.0}, {"member": "Zn_La in hexagonal La₂O₃", "note": "Its own record has further notes. HSE06's, DD-r²SCAN's and HISS's rest on an extended curve.", "DD-r²SCAN": 0.0, "HISS": 0.0}, {"member": "Zn_Al in rhombohedral LaAlO₃", "note": "HSE06's and DD-r²SCAN's rest on an extended curve.", "DD-r²SCAN": 0.0, "HISS": 0.01}, {"member": "Zn_Al in wurtzite AlN", "HSE06": 0.08, "DD-r²SCAN": 0.0}, {"member": "Zn_Y in bixbyite Y₂O₃", "note": "It lies on site 2 of Y's 2 kinds (6 O at a mean 2.28 Å in the crystal). Its own record has further notes. DD-r²SCAN's, HISS's and r²SCAN's rest on an extended curve.", "HSE06": 0.01, "DD-r²SCAN": 0.04, "HISS": 0.0}, {"member": "Zn_Si in β-Si₃N₄", "note": "Its own record has further notes. HSE06's, DD-r²SCAN's and HISS's rest on an extended curve."}, {"member": "Zn_B in cubic BN", "note": "DD-r²SCAN's rests on an extended curve.", "DD-r²SCAN": 0.01, "HISS": 0.01}, {"member": "Zn_Mg in rock-salt MgO", "note": "HSE06's and DD-r²SCAN's rest on an extended curve.", "DD-r²SCAN": 0.0}, {"member": "Zn_Si in orthorhombic Si₂N₂O", "note": "Its own record has further notes. DD-r²SCAN's and r²SCAN's rest on an extended curve.", "DD-r²SCAN": 0.06, "HISS": 0.0}, {"member": "Zn_Hf in hafnon, HfSiO₄", "note": "Its own record has further notes. HSE06's, DD-r²SCAN's and HISS's rest on an extended curve.", "DD-r²SCAN": 0.0, "HISS": 0.04}, {"member": "Zn_Al in α-Al₂O₃", "note": "Its own record has further notes.", "HSE06": 0.01, "r²SCAN": 0.05}]}]}